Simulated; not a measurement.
{"formula": "EuTe", "space_group": "Fm-3m", "property": "relaxed structure and ground state", "method": {"name": "revPBE+D3", "program": "dft", "in_general": "The crystal is relaxed with density functional theory in a plane-wave PAW code, using revPBE+D3, with spin. That is revPBE, a GGA functional, with the D3(BJ) correction for dispersion forces. DFT starts from a learned potential's guess (PET-MAD or PET-OMat) where that lies near the starting structure, and from the starting structure too where the guess goes far. A few collinear magnetic orders are tried wherever a moment survives, and the relaxation keeps the starting symmetry unless such an order lowers it. All this is at 0 K, for perfectly ordered crystals, without zero-point energy, spin–orbit coupling or a Hubbard U.", "caveats": ["The ground state's runs didn't search the filling of the open d or f shell, so a state of lower energy, perhaps with a gap, may have been missed."]}, "notes": ["Eu's 4f electrons are in the valence. Functionals often place such levels poorly, and we haven't tested revPBE+D3 on them."], "structure": {"cell": {"a": 6.401}, "sites": [["Eu", "4a", 0, 0, 0], ["Te", "4b", 0.5, 0.5, 0.5]], "relaxed_in": "revPBE+D3", "starting_structure": "a measured one from the Crystallography Open Database", "before_relaxation": {"space_group": "Fm-3m", "cell": {"a": 6.572}, "sites": [["Eu", "4a", 0, 0, 0], ["Te", "4b", 0.5, 0.5, 0.5]]}}, "values": {"volume_Å3_per_atom": 32.78, "density_g_per_cm3": 7.08, "formation_energy_eV_per_atom": -1.718, "band_gap_eV": 0.0, "magnetic_order": "ferromagnetic", "net_spin_moment_μB_per_formula_unit": 6.99, "largest_atomic_spin_moment_μB": 6.82}, "measured": ["Measured at an unlisted temperature: a = 6.572 Å (Klemm and Senff, Zeitschrift für anorganische und allgemeine Chemie, 1939; COD 1010578). Cells that old were often given in kX units, and so may be 0.2% too short. The relaxed volume is 7.6% smaller."], "notes_on_the_results": {"notes": ["Relaxed EuTe: space group Fm-3m, 2 atoms in the primitive cell, 32.78 Å³ per atom, 7.08 g/cm³", "Neighbours: Eu has 6 Te at 3.20 Å [EuTe₆ octahedron]. Te has 6 Eu at 3.20 Å.", "Formation energy: −1.718 eV per atom, from bcc Eu (space group Im-3m, antiferromagnetic in revPBE+D3) and trigonal Te (space group P3_121).", "Magnetism: ferromagnetic, with a net moment of 6.99 μB per formula unit (μ₀M = 1.243 T). The pairs that Te bridges at over 140° are Eu–Te–Eu at 6.40 Å (180°). The moments within atomic spheres, whose radii are about 0.4 of each atom's shortest bond and so grow with it, are Eu 6.82, Te −0.07 μB.", "This is the lowest state found from five collinear starts. On the structure relaxed from parallel spins, rougher runs with fewer k-points give the states these energies in meV per Eu, by the share of Eu–Eu pairs that are opposed: parallel, 0; 1/4 at 4.53 Å and half at 6.40 Å, +11.4; 2/3 at 4.53 Å and none at 6.40 Å, +20; half at 4.53 Å and all at 6.40 Å, +21. With each relaxed and with the full k-points, the best other state of short period lies 20 meV per Eu higher. An order that turns over less often, as with two layers up and two down, or unevenly, as with one spin in four, lies closer to parallel spins, at +11.6 meV per Eu with the full k-points, but isn't counted as the best other state. The list leaves out further states, from +24 up.", "Band gap (revPBE+D3): none, so it is a metal. The density of states at the Fermi level, averaged over about 0.1 eV, is 0.35 per eV per atom. Its spin polarisation is 84%, in favour of the majority spin. It isn't a half-metal: the minority spin has a gap of 1.51 eV, but the Fermi level lies 0.10 eV above it."]}, "run_times": {"this_calculation": ["revPBE+D3 single point, 6 runs (spin-polarised): from 2 s (2 atoms, 5×5×5 k-mesh) to 40 s (8 atoms, 256 k-points, light settings) on 4 vCPUs (Intel Xeon), summing to 83 s.", "revPBE+D3 single point (8 atoms, 1,024 k-points, spin-polarised): 40 s on 16 vCPUs (Intel Xeon).", "revPBE+D3 relaxation, 3 runs (2 atoms, spin-polarised): from 12 s (11×11×11 k-mesh, 4 steps) to 24 s (16×16×16 k-mesh, 2 steps) on 4 vCPUs (Intel Xeon), summing to 52 s.", "revPBE+D3 relaxation (4 atoms, 2,048 k-points, spin-polarised, 4 steps): 70 s on 16 vCPUs (Intel Xeon).", "revPBE+D3 single point with band energies, 3 runs (2 atoms, 16×16×16 k-mesh, spin-polarised): from 10 s (bands at 132 k-points) to 15 s (bands at 12 k-points) on 4 vCPUs, summing to 35 s.", "s-dftd3, D3 dispersion energies at several volumes (2 atoms): 1 s on 4 vCPUs (AMD EPYC).", "Together these used 41 vCPU-minutes."]}}